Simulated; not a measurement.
{"formula": "Y2Pd2Cu3", "space_group": "C2/m", "property": "Bader charges", "method": {"name": "r²SCAN, with Bader's analysis of the density", "program": "our DFT code", "known_error": "In our tests on over 100 crystals, our DFT code's and VASP's mean charges of an element differed by 0.01 e in the median, and by about 0.3 e at most, in perchlorates, where our DFT code's match a calculation with all the electrons."}, "notes": ["Sites are numbered by element in the order of the structure's list, and are given only where an element's atoms differ by 0.05 e or more.", "A Bader charge is not an oxidation state: in a salt it's usually smaller, and in an alloy it also counts how the atoms share the space.", "Our own script averages the atoms' charges, and gives any maximum of the density on a bond between two like atoms of a non-metal or metalloid to those atoms.", "Electrons between the atoms, as in an electride, count as an atom's unless the density has a maximum there."], "values": {"mean_charges_e": {"Y": 1.7, "Pd": -1.1, "Cu": -0.4}, "charges_of_unlike_sites_e": {"Cu1": -0.25, "Cu2": -0.47}, "mean_basin_volumes_Å3": {"Y": 15.2, "Pd": 21.9, "Cu": 16.1}}, "structure": {"cell": {"a": 9.591, "b": 4.276, "c": 6.386, "beta": 110.6}, "sites": [["Y", "4i", 0.3525, 0, 0.2467], ["Pd", "4i", 0.3603, 0, 0.791], ["Cu", "2a", 0, 0, 0], ["Cu", "4i", 0.1046, 0, 0.4245]], "relaxed_in": "r²SCAN", "starting_structure": "a calculated one from the Alexandria database"}, "ground_state": {"method": "r²SCAN", "program": "our DFT code", "energy_above_hull_meV_per_atom": 52, "magnetic_order": "none"}, "run_times": {"this_property": ["Our DFT code, r²SCAN single point with Bader charges (7 atoms, 784 k-points): 14 s on 16 vCPUs (AMD EPYC)."]}}